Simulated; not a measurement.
{"material": "KNbO₃/PbTiO₃ on PbTiO₃(001)", "family": "junctions of perovskite oxides", "design": {"substrate": "PbTiO3", "face": "001", "first": "KNbO3", "second": "PbTiO3"}, "junction": "KNbO₃/PbTiO₃ on PbTiO₃(001)", "structure": "perovskite", "substrate": "PbTiO₃", "face": "(001)", "method": {"program": "dft", "version": "0.2.0 for most permittivities and relaxations of superlattices", "settings": "PAW at 520 eV. Each layer is relaxed in r²SCAN as a strained bulk crystal. Its band edges are those of a dielectric-dependent hybrid, which is PBE0 with its share of exact exchange set once to the inverse of the layer's electronic permittivity in r²SCAN. r²SCAN adds the shifts from a finer k-mesh and from spin–orbit coupling. The potentials at the atoms of an r²SCAN superlattice line up the two layers, whose middles are held while the interfaces relax, and the barriers are the mean of its two interfaces'."}, "check_against_measurements": {"summary": "The barrier for holes was compared with five measured junctions (Schafranek et al., 2011; Treske et al., 2015; Baniecki et al., 2017; Kim et al., 2019; Hoffmann et al., 2026), which are too few for a verdict. Two of the five are photoemission values that their authors think 0.3 and 0.4 eV too small, and two more junctions were left out since laboratories disagree. Its mean error was 0.58 eV in a value, more than the measured values' mean size of 0.34 eV, and 0.43 eV in a change between two junctions, which beats predicting no change (0.73 eV) only through one of the five. Two barriers calculated as 1.1 eV were measured as 0.16 and 0.30 eV, and one calculated as −0.54 eV as 0.15 eV. HSE06, which hadn't been chosen beforehand, did better on the same five, with 0.37 eV in a value and 0.16 eV in a change. The barrier for electrons did worse than predicting no change, with a mean error of 1.2 eV on six junctions, whose values were derived from valence offsets and gaps, or from tunnelling fits that their authors call underestimates (Kim et al., 2017 and 2019; Cho et al., 2021). Alloys and the gaps are unchecked.", "properties": {"barrier for holes": {"bar": "missed, with too few cases, an error in a change of 0.43 eV, against a bar of 0.35 and 0.73 for predicting no change, and an error in a value of 0.58 eV, against a bar of 0.17", "least_change_taken_as_resolved": "0.75 eV"}}, "failed": {"barrier for electrons": "an error in a change of 0.83 eV, against a bar of 0.13 and 0.27 for predicting no change"}}, "warnings": "An alloy is one small ordered cell, the interfaces are undoped, and the atoms don't vibrate. Whether a layer could be grown, or would relax its strain, separate or take another structure, is untested. Each bulk layer keeps a centre of inversion, so a ferroelectric is calculated unpolarised. The superlattice's free planes can polarise. In five junctions with a titanate, barring their moves in the plane changed the r²SCAN line-up by up to 0.05 eV. Relaxed in the DFT code's r²SCAN, eleven alloys' lattice constants lay from 0.1% below to 0.8% above the interpolated ones, so an alloy's strains can be out by that much. Two B cations in equal amounts are in rock-salt order, whose gap may be far from a random alloy's. The layers share an AO plane at one interface and a BO₂ plane at the other, and the barriers are the mean of the two. Those planes leave no charge even where the cations' valences differ, so any electron gas is left out.", "definitions": "The barrier for electrons is the second layer's conduction edge less the first's, and that for holes is the first's valence edge less the second's. Of the four methods, the last is the result, and the only one that the check against measurements speaks of. The substrate only sets the lattice in the plane. Strain is positive under tension, against a lattice that in an alloy is interpolated linearly between calculated ones.", "barriers_from_the_first_layer_into_the_second_eV": {"r²SCAN": {"electrons": 0.514, "holes": -0.631}, "HSE06": {"electrons": 0.745, "holes": -0.94}, "dielectric-dependent hybrid": {"electrons": 0.535, "holes": -1.037}, "that hybrid with spin–orbit coupling": {"electrons": 0.535, "holes": -1.025}}, "calculated_alignment": "staggered (type II)", "layers": [{"material": "KNbO₃", "is_an_ordered_model_of_an_alloy": false, "strains_along_the_cell_vectors_in_the_plane_percent": [-1.56, -1.56], "principal_strains_in_the_plane_percent": [-1.56, -1.56], "strain_along_the_growth_percent": 0.61, "mean_bonds_A": {"Nb–O": 1.982}, "mean_B_O_B_angles_degrees": {"in the plane": 179.9, "across the plane": 180.0}, "electronic_permittivity_r2scan": 5.66, "share_of_exact_exchange": 0.177, "orbitals_of_the_edges_r2scan": {"valence": {"O 2p": 1.0}, "conduction": {"Nb 4d": 1.0}}, "gap_eV": {"r²SCAN": 1.987, "HSE06": 2.875, "dielectric-dependent hybrid": 3.002, "that hybrid with spin–orbit coupling": 2.958}, "structure_before_relaxing_A": {"symbols": ["O", "O", "O", "O", "O", "O", "O", "O", "O", "O", "O", "O", "Nb", "Nb", "Nb", "Nb", "K", "K", "K", "K"], "cell": [[5.564, 0.0, 0.0], [0.0, 5.564, 0.0], [0.0, 0.0, 8.067603]], "positions": [[1.2519, 1.5301, -0.201719], [4.0339, 1.2519, 0.201719], [1.5301, 4.3121, -0.201719], [4.3121, 4.0339, 0.201719], [0.27816, 0.0, 2.016901], [2.50384, 2.782, 2.016901], [1.2519, 1.5301, 4.23552], [4.0339, 1.2519, 3.832083], [1.5301, 4.3121, 4.23552], [4.3121, 4.0339, 3.832083], [-0.27816, 0.0, 6.050702], [3.06016, 2.782, 6.050702], [0.0, 0.0, 0.0], [2.782, 2.782, 0.0], [0.0, 0.0, 4.033801], [2.782, 2.782, 4.033801], [2.782, 0.0, 2.016901], [0.0, 2.782, 2.016901], [2.782, 0.0, 6.050702], [0.0, 2.782, 6.050702]]}, "structure_after_relaxing_A": {"symbols": ["O", "O", "O", "O", "O", "O", "O", "O", "O", "O", "O", "O", "Nb", "Nb", "Nb", "Nb", "K", "K", "K", "K"], "cell": [[5.564, 0.0, 0.0], [0.0, 5.564, 0.0], [0.0, 0.0, 8.040799]], "positions": [[1.389598, 1.392387, 8.040045], [4.171598, 1.389613, 0.000753], [1.392402, 4.174387, 8.040045], [4.174402, 4.171613, 0.000753], [0.000796, 0.0001, 2.0102], [2.781204, 2.7821, 2.0102], [1.389598, 1.392387, 4.021153], [4.171598, 1.389613, 4.019646], [1.392402, 4.174387, 4.021153], [4.174402, 4.171613, 4.019646], [5.563204, -0.0001, 6.030599], [2.782796, 2.7819, 6.030599], [-0.0, -0.0, 0.0], [2.782, 2.782, 0.0], [-0.0, -0.0, 4.020399], [2.782, 2.782, 4.020399], [2.781957, -0.0001, 2.0102], [4.3e-05, 2.7819, 2.0102], [2.782043, 0.0001, 6.030599], [-4.3e-05, 2.7821, 6.030599]]}}, {"material": "PbTiO₃", "is_an_ordered_model_of_an_alloy": false, "strains_along_the_cell_vectors_in_the_plane_percent": [0.0, 0.0], "principal_strains_in_the_plane_percent": [-0.0, -0.0], "strain_along_the_growth_percent": -0.04, "mean_bonds_A": {"Ti–O": 1.969}, "mean_B_O_B_angles_degrees": {"in the plane": 175.1, "across the plane": 173.2}, "electronic_permittivity_r2scan": 7.59, "share_of_exact_exchange": 0.132, "orbitals_of_the_edges_r2scan": {"valence": {"O 2p": 0.735, "Pb 6s": 0.264}, "conduction": {"Ti 3d": 0.999}}, "gap_eV": {"r²SCAN": 1.869, "HSE06": 2.681, "dielectric-dependent hybrid": 2.5, "that hybrid with spin–orbit coupling": 2.467}, "structure_before_relaxing_A": {"symbols": ["O", "O", "O", "O", "O", "O", "O", "O", "O", "O", "O", "O", "Ti", "Ti", "Ti", "Ti", "Pb", "Pb", "Pb", "Pb"], "cell": [[5.564, 0.0, 0.0], [0.0, 5.564, 0.0], [0.0, 0.0, 7.869]], "positions": [[1.2519, 1.5301, -0.196717], [4.0339, 1.2519, 0.196717], [1.5301, 4.3121, -0.196717], [4.3121, 4.0339, 0.196717], [0.278211, 0.0, 1.96725], [2.503789, 2.782, 1.96725], [1.2519, 1.5301, 4.131217], [4.0339, 1.2519, 3.737783], [1.5301, 4.3121, 4.131217], [4.3121, 4.0339, 3.737783], [-0.278211, 0.0, 5.90175], [3.060211, 2.782, 5.90175], [0.0, 0.0, 0.0], [2.782, 2.782, 0.0], [0.0, 0.0, 3.9345], [2.782, 2.782, 3.9345], [2.782, 0.0, 1.96725], [0.0, 2.782, 1.96725], [2.782, 0.0, 5.90175], [0.0, 2.782, 5.90175]]}, "structure_after_relaxing_A": {"symbols": ["O", "O", "O", "O", "O", "O", "O", "O", "O", "O", "O", "O", "Ti", "Ti", "Ti", "Ti", "Pb", "Pb", "Pb", "Pb"], "cell": [[5.564, 0.0, 0.0], [0.0, 5.564, 0.0], [0.0, 0.0, 7.865504]], "positions": [[1.386644, 1.395378, 7.780727], [4.168644, 1.386622, 0.084777], [1.395356, 4.177378, 7.780727], [4.177356, 4.168622, 0.084777], [0.11745, 0.000307, 1.966376], [2.66455, 2.782307, 1.966376], [1.386644, 1.395378, 4.017528], [4.168644, 1.386622, 3.847975], [1.395356, 4.177378, 4.017528], [4.177356, 4.168622, 3.847975], [5.44655, -0.000307, 5.899128], [2.89945, 2.781693, 5.899128], [-0.0, 0.0, 0.0], [2.782, 2.782, 0.0], [-0.0, 0.0, 3.932752], [2.782, 2.782, 3.932752], [2.786169, -0.000458, 1.966376], [-0.004169, 2.781542, 1.966376], [2.777831, 0.000458, 5.899128], [0.004169, 2.782458, 5.899128]]}}], "superlattice": {"thicknesses_A": {"KNbO₃": 22.1, "PbTiO₃": 25.6}, "atoms_held": [1, 3, 6, 8, 11, 14, 17, 20, 23, 26, 29, 31, 34, 36, 39, 42, 45, 48, 51, 53, 56, 59, 63, 66, 70, 73, 76, 79, 82, 85, 89, 92, 95, 98, 102, 105, 108, 111, 115, 118], "structure_before_relaxing_A": {"symbols": ["O", "O", "O", "O", "O", "O", "O", "O", "O", "O", "O", "O", "O", "O", "O", "O", "O", "O", "O", "O", "O", "O", "O", "O", "O", "O", "O", "O", "O", "O", "O", "O", "O", "Nb", "Nb", "Nb", "Nb", "Nb", "Nb", "Nb", "Nb", "Nb", "Nb", "Nb", "K", "K", "K", "K", "K", "K", "K", "K", "K", "K", "K", "O", "O", "O", "O", "O", "O", "O", "O", "O", "O", "O", "O", "O", "O", "O", "O", "O", "O", "O", "O", "O", "O", "O", "O", "O", "O", "O", "O", "O", "O", "O", "O", "O", "O", "O", "O", "O", "O", "O", "Ti", "Ti", "Ti", "Ti", "Ti", "Ti", "Ti", "Ti", "Ti", "Ti", "Ti", "Ti", "Ti", "Pb", "Pb", "Pb", "Pb", "Pb", "Pb", "Pb", "Pb", "Pb", "Pb", "Pb", "Pb", "Pb"], "cell": [[5.564, 0.0, 0.0], [0.0, 5.564, 0.0], [0.0, 0.0, 47.675085]], "positions": [[1.389598, 1.392387, 47.674331], [1.389598, 1.392387, 8.040045], [1.389598, 1.392387, 16.080844], [4.171598, 1.389613, 8.041552], [4.171598, 1.389613, 16.082351], [1.392402, 4.174387, 47.674331], [1.392402, 4.174387, 8.040045], [1.392402, 4.174387, 16.080844], [4.174402, 4.171613, 8.041552], [4.174402, 4.171613, 16.082351], [0.000796, 0.0001, 2.0102], [0.000796, 0.0001, 10.050999], [0.000796, 0.0001, 18.091798], [2.781204, 2.7821, 2.0102], [2.781204, 2.7821, 10.050999], [2.781204, 2.7821, 18.091798], [1.389598, 1.392387, 4.021153], [1.389598, 1.392387, 12.061952], [1.389598, 1.392387, 20.102751], [4.171598, 1.389613, 4.019646], [4.171598, 1.389613, 12.060445], [4.171598, 1.389613, 20.101244], [1.392402, 4.174387, 4.021153], [1.392402, 4.174387, 12.061952], [1.392402, 4.174387, 20.102751], [4.174402, 4.171613, 4.019646], [4.174402, 4.171613, 12.060445], [4.174402, 4.171613, 20.101244], [5.563204, 5.5639, 6.030599], [5.563204, 5.5639, 14.071398], [2.782796, 2.7819, 6.030599], [2.782796, 2.7819, 14.071398], [2.782796, 2.7819, 22.112197], [0.0, 0.0, 0.0], [0.0, 0.0, 8.040799], [0.0, 0.0, 16.081598], [2.782, 2.782, 8.040799], [2.782, 2.782, 16.081598], [0.0, 0.0, 4.020399], [0.0, 0.0, 12.061198], [0.0, 0.0, 20.101997], [2.782, 2.782, 4.020399], [2.782, 2.782, 12.061198], [2.782, 2.782, 20.101997], [2.781957, 5.5639, 2.0102], [2.781957, 5.5639, 10.050999], [2.781957, 5.5639, 18.091798], [4.3e-05, 2.7819, 2.0102], [4.3e-05, 2.7819, 10.050999], [4.3e-05, 2.7819, 18.091798], [2.782043, 0.0001, 6.030599], [2.782043, 0.0001, 14.071398], [5.563957, 2.7821, 6.030599], [5.563957, 2.7821, 14.071398], [5.563957, 2.7821, 22.112197], [1.386644, 1.395378, 23.993796], [1.386644, 1.395378, 31.8593], [1.386644, 1.395378, 39.724804], [4.168644, 1.386622, 24.16335], [4.168644, 1.386622, 32.028854], [4.168644, 1.386622, 39.894358], [4.168644, 1.386622, 0.084777], [1.395356, 4.177378, 23.993796], [1.395356, 4.177378, 31.8593], [1.395356, 4.177378, 39.724804], [4.177356, 4.168622, 24.16335], [4.177356, 4.168622, 32.028854], [4.177356, 4.168622, 39.894358], [4.177356, 4.168622, 0.084777], [0.11745, 0.000307, 26.044949], [0.11745, 0.000307, 33.910453], [0.11745, 0.000307, 41.775957], [2.66455, 2.782307, 26.044949], [2.66455, 2.782307, 33.910453], [2.66455, 2.782307, 41.775957], [1.386644, 1.395378, 28.096101], [1.386644, 1.395378, 35.961605], [1.386644, 1.395378, 43.827109], [4.168644, 1.386622, 27.926548], [4.168644, 1.386622, 35.792052], [4.168644, 1.386622, 43.657556], [1.395356, 4.177378, 28.096101], [1.395356, 4.177378, 35.961605], [1.395356, 4.177378, 43.827109], [4.177356, 4.168622, 27.926548], [4.177356, 4.168622, 35.792052], [4.177356, 4.168622, 43.657556], [5.44655, 5.563693, 22.112197], [5.44655, 5.563693, 29.977701], [5.44655, 5.563693, 37.843205], [5.44655, 5.563693, 45.708709], [2.89945, 2.781693, 29.977701], [2.89945, 2.781693, 37.843205], [2.89945, 2.781693, 45.708709], [0.0, 0.0, 24.078573], [0.0, 0.0, 31.944077], [0.0, 0.0, 39.809581], [2.782, 2.782, 24.078573], [2.782, 2.782, 31.944077], [2.782, 2.782, 39.809581], [2.782, 2.782, 0.0], [0.0, 0.0, 28.011325], [0.0, 0.0, 35.876829], [0.0, 0.0, 43.742333], [2.782, 2.782, 28.011325], [2.782, 2.782, 35.876829], [2.782, 2.782, 43.742333], [2.786169, 5.563542, 26.044949], [2.786169, 5.563542, 33.910453], [2.786169, 5.563542, 41.775957], [5.559831, 2.781542, 26.044949], [5.559831, 2.781542, 33.910453], [5.559831, 2.781542, 41.775957], [2.777831, 0.000458, 22.112197], [2.777831, 0.000458, 29.977701], [2.777831, 0.000458, 37.843205], [2.777831, 0.000458, 45.708709], [0.004169, 2.782458, 29.977701], [0.004169, 2.782458, 37.843205], [0.004169, 2.782458, 45.708709]]}, "structure_after_relaxing_A": {"symbols": ["O", "O", "O", "O", "O", "O", "O", "O", "O", "O", "O", "O", "O", "O", "O", "O", "O", "O", "O", "O", "O", "O", "O", "O", "O", "O", "O", "O", "O", "O", "O", "O", "O", "Nb", "Nb", "Nb", "Nb", "Nb", "Nb", "Nb", "Nb", "Nb", "Nb", "Nb", "K", "K", "K", "K", "K", "K", "K", "K", "K", "K", "K", "O", "O", "O", "O", "O", "O", "O", "O", "O", "O", "O", "O", "O", "O", "O", "O", "O", "O", "O", "O", "O", "O", "O", "O", "O", "O", "O", "O", "O", "O", "O", "O", "O", "O", "O", "O", "O", "O", "O", "Ti", "Ti", "Ti", "Ti", "Ti", "Ti", "Ti", "Ti", "Ti", "Ti", "Ti", "Ti", "Ti", "Pb", "Pb", "Pb", "Pb", "Pb", "Pb", "Pb", "Pb", "Pb", "Pb", "Pb", "Pb", "Pb"], "cell": [[5.564, 0.0, 0.0], [0.0, 5.564, 0.0], [0.0, 0.0, 47.675085]], "positions": [[1.406077, 1.398284, 47.621279], [1.389598, 1.392387, 8.040045], [1.391005, 1.391048, 16.077635], [4.171598, 1.389613, 8.041552], [4.173184, 1.391159, 16.081799], [1.397812, 4.163756, 47.621148], [1.392402, 4.174387, 8.040045], [1.391104, 4.172895, 16.077723], [4.174402, 4.171613, 8.041552], [4.173206, 4.172661, 16.081835], [0.015368, 0.00223, 2.012461], [0.000796, 0.0001, 10.050999], [0.005588, -7.7e-05, 18.087556], [2.769008, 2.784168, 2.016834], [2.781204, 2.7821, 10.050999], [2.77585, 2.781798, 18.088096], [1.388401, 1.389905, 4.025521], [1.389598, 1.392387, 12.061952], [1.393334, 1.388096, 20.109239], [4.175928, 1.389619, 4.015187], [4.171598, 1.389613, 12.060445], [4.166673, 1.384995, 20.089951], [1.388583, 4.177447, 4.025514], [1.392402, 4.174387, 12.061952], [1.39606, 4.178496, 20.10915], [4.176192, 4.177283, 4.015217], [4.174402, 4.171613, 12.060445], [4.169744, 4.175813, 20.089621], [5.56122, 5.564945, 6.029589], [5.563204, 5.5639, 14.071398], [2.784723, 2.782894, 6.033528], [2.782796, 2.7819, 14.071398], [2.802029, 2.782395, 22.088931], [-0.005938, 0.003744, 0.070296], [0.0, 0.0, 8.040799], [0.00021, -3e-05, 16.083451], [2.782, 2.782, 8.040799], [2.781473, 2.781966, 16.082547], [0.000781, 0.001766, 4.0595], [0.0, 0.0, 12.061198], [0.002901, -4.3e-05, 20.105121], [2.781258, 2.783755, 3.992794], [2.782, 2.782, 12.061198], [2.787358, 2.782067, 20.103956], [2.781934, 5.566638, 1.998024], [2.781957, 5.5639, 10.050999], [2.782544, 5.563993, 18.08585], [7.6e-05, 2.784799, 1.998045], [4.3e-05, 2.7819, 10.050999], [0.000499, 2.7819, 18.087385], [2.782273, 0.000733, 6.032593], [2.782043, 0.0001, 14.071398], [5.56398, 2.782803, 6.03258], [5.563957, 2.7821, 14.071398], [5.565036, 2.782225, 22.152908], [1.415891, 1.368023, 24.061841], [1.386644, 1.395378, 31.8593], [1.432989, 1.346302, 39.732593], [4.154731, 1.371638, 24.121212], [4.168644, 1.386622, 32.028854], [4.218615, 1.43339, 39.878462], [4.170617, 1.408654, -0.005947], [1.415532, 4.196449, 24.062045], [1.395356, 4.177378, 31.8593], [1.345676, 4.131481, 39.732755], [4.154177, 4.193725, 24.121219], [4.177356, 4.168622, 32.028854], [4.131062, 4.219204, 39.878419], [4.161172, 4.171081, -0.005988], [0.062222, 0.000667, 26.046271], [0.11745, 0.000307, 33.910453], [0.08825, 0.001724, 41.771337], [2.716232, 2.782322, 26.046372], [2.66455, 2.782307, 33.910453], [2.692647, 2.783225, 41.76443], [1.38879, 1.393775, 28.075276], [1.386644, 1.395378, 35.961605], [1.337373, 1.446327, 43.784807], [4.175617, 1.393616, 27.952747], [4.168644, 1.386622, 35.792052], [4.122712, 1.340276, 43.684832], [1.39053, 4.172683, 28.075268], [1.395356, 4.177378, 35.961605], [1.445137, 4.231005, 43.784562], [4.17714, 4.169584, 27.952672], [4.177356, 4.168622, 35.792052], [4.22812, 4.123907, 43.68478], [5.538149, 5.564225, 22.088702], [5.461673, 5.564085, 29.978299], [5.44655, 5.563693, 37.843205], [5.512289, 5.565958, 45.694042], [2.883607, 2.78204, 29.978207], [2.89945, 2.781693, 37.843205], [2.839005, 2.784097, 45.696729], [0.009809, 0.000432, 24.091505], [0.0, 0.0, 31.944077], [-0.003224, 0.000881, 39.796227], [2.777793, 2.782478, 24.090404], [2.782, 2.782, 31.944077], [2.787007, 2.782952, 39.822489], [2.78396, 2.785811, 0.069291], [-0.003786, 0.00032, 28.017965], [0.0, 0.0, 35.876829], [0.00216, 0.003539, 43.713906], [2.788686, 2.782318, 28.017416], [2.782, 2.782, 35.876829], [2.777797, 2.785689, 43.772142], [2.786032, 5.564224, 26.054225], [2.786169, 5.563542, 33.910453], [2.783245, 5.56643, 41.76627], [5.562715, 2.782029, 26.03891], [5.559831, 2.781542, 33.910453], [5.569797, 2.784028, 41.766101], [2.790436, 0.000524, 22.309315], [2.775031, 0.000499, 29.983802], [2.777831, 0.000458, 37.843205], [2.778757, 0.005819, 45.679384], [0.007535, 2.782475, 29.974843], [0.004169, 2.782458, 37.843205], [-0.007498, 2.787706, 45.679271]]}}, "run_times": ["r²SCAN relaxation of a strained layer in the DFT code, 4 runs (20 atoms): 25 to 46 s each on 16 vCPUs (AMD EPYC).", "r²SCAN bands and permittivity of a strained layer in the DFT code, 2 runs (20 atoms): 102 to 181 s each on 16 vCPUs (AMD EPYC, Intel Xeon).", "r²SCAN, HSE06, dielectric-dependent hybrid and spin–orbit levels of a strained layer in the DFT code, 2 runs (20 atoms): 77 to 115 s each on 16 vCPUs (AMD EPYC).", "r²SCAN relaxation of the superlattice (120 atoms): 371 s on 16 vCPUs (AMD EPYC)."]}